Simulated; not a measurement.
{"formula": "AgScO2", "space_group": "R-3m", "property": "point defect", "of": {"defect": "N on O's site"}, "method": {"name": "r²SCAN supercell at one k-point, searched from several starting structures in PBEsol, corrected for its size, and set against HSE06's band edges", "program": "VASP 6.6.1, with our DFT code for the band edges and the permittivity, and pydefect 0.10.1 for the correction", "known_error": "Twenty-four acceptors' levels were 0.26 eV from measured ones on average, and mostly too deep; formation energies were 0.5 eV off for Schottky and Frenkel pairs, nearly all in halides, and a like calculation of neutral oxygen vacancies was 0.8 eV off."}, "notes": ["Charges from +3 to −1 were calculated, in a supercell of 64 atoms whose images lie 9.7 Å apart. There, at one mean-value k-point, away from Γ, VASP relaxed 18 defect structures with PBEsol, and then, with r²SCAN, the best at each charge that the defect held. A relaxation stops, often at its first step in the second functional, once it is predicted to gain under 4 meV more in the first or 8 meV in the second, and that gain is counted. One that runs out of steps may have up to 50 meV left. The size correction (after Kumagai and Oba) uses a static permittivity of 8.4 to 14.1 by axis.", "The remaining notes are on the crystal's structure and ground state.", "r²SCAN puts Cu's and Ag's filled d levels too high, so such a compound's gap is typically 0.8 to 1.5 eV too narrow, and can close."], "caution": "Some of these results are doubtful; see the notes after them.", "values": {"host_band_gap_eV": 3.51, "stable_charges": [1, 0, -1], "transition_levels": [{"charges": "+1/0", "above_valence_band_eV": 0.53, "below_conduction_band_eV": 2.98}, {"charges": "0/-1", "above_valence_band_eV": 1.15, "below_conduction_band_eV": 2.36}], "formation_energy_with_fermi_level_at_valence_band_top_eV": {"+1": 4.85, "0": 5.39, "-1": 6.54}, "formation_energy_with_fermi_level_in_mid_gap_eV": 4.78, "growth_for_these_energies": {"chemical_potentials_from_elements_at_0_K_eV": {"N": -1.03, "O": -0.7}, "in_equilibrium_with": ["elemental Ag", "N₂ gas at 1000 K and 1 bar", "solid Sc₂O₃ from the Materials Project"]}, "unpaired_electrons": {"+1": 2, "0": 1, "-1": 0}, "capture_of_a_carrier": {"charge_before": 0, "captures": "electron", "zero_phonon_line_eV": 2.36, "relaxation_energy_eV": 0.72, "mean_phonon_energy_meV": 54, "huang_rhys_factor": 13.4, "classical_barrier_to_nonradiative_capture_eV": 0.93, "emission_peak_if_radiative_eV": 1.64, "emission_width_at_300_K_eV": 0.53}}, "structure": {"cell": {"a": 3.204, "c": 18.604}, "sites": [["Ag", "3a", 0, 0, 0], ["Sc", "3b", 0, 0, 0.5], ["O", "6c", 0, 0, 0.1116]], "relaxed_in": "r²SCAN", "starting_structure": "a calculated one from the Materials Project"}, "ground_state": {"method": "r²SCAN", "program": "our DFT code", "energy_above_hull_meV_per_atom": 0, "magnetic_order": "none"}, "notes_on_the_results": {"notes": ["Aligned by the mean electrostatic potential, HSE06's valence-band top lies 0.61 eV below r²SCAN's, and its conduction-band bottom 0.39 eV above r²SCAN's, whose gap is 2.51 eV with the supercell's settings. Unless it is said below, a deep level stays put while those edges move, so its depth changes by that edge's shift.", "At a charge of −1, it has 1 Ag at 2.01 Å and 3 Sc at 2.08 Å, where O had 1 Ag at 2.08 Å and 3 Sc at 2.11 Å. At a charge of 0, with one unpaired electron and 65% of the atoms' spin on one N, it has 1 Ag at 1.99 Å and 3 Sc at 2.20 to 2.23 Å, where O had 1 Ag at 2.08 Å and 3 Sc at 2.11 Å. At a charge of +1, with two unpaired electrons and 64% of the atoms' spin on one N, it has 1 Ag at 1.94 Å and 3 Sc at 2.36 Å, where O had 1 Ag at 2.08 Å and 3 Sc at 2.11 Å.", "By these energies the crystal can't form from O₂ at 1000 K and 1 bar (−1.10 eV for O), so the growth that needs the least of that gas is taken, whether or not it is the best.", "At a charge of 0 the defect can capture an electron from the conduction-band bottom, which frees 2.36 eV. The atoms then move, by 1.6 amu^½ Å in mass-weighted distance, and give 0.72 eV to phonons, so the emission peaks at 1.64 eV. Of that relaxation, 0.21 eV is the correction for the cell's size, mostly for the ions' polarisation beyond it. The motion and its forces are only those within the cell. By the forces that set off that motion, the phonons' mean energy is 54 meV, and so the Huang–Rhys factor is 13. That makes the band 0.46 eV wide at half its height in the cold, and 0.53 eV at 300 K. The two states' parabolas cross 0.93 eV up, which is the classical barrier to capture without light. Any error in HSE06's gap passes into these energies. Stiff modes rule the phonons' mean energy, so the Huang–Rhys factor is a lower bound. In our tests in GaN, this method's emission peaks were 0.15 to 0.9 eV too low.", "These numbers aren't settled, and are only for information. With the Fermi level at the valence-band top, the formation energy came out at 6.31 eV at a charge of +3.", "With the Fermi level at the valence-band top, the formation energy is 6.02 eV at a charge of +2. By these runs that charge is never stable, and in a larger cell the defect may not keep it.", "The level (+1/0) lies inside r²SCAN's own valence band, and would leave the gap if it moved with that edge to HSE06's. Each charge's spin was chosen at a k-point that splits degenerate levels, and in PBEsol unless another came close there, so a higher one may be the true one. Only the nearest neighbours are listed, so longer bonds may be left out. HSE06 often makes so wide a gap too narrow, by a few tenths of an eV or, in the widest, by over 2 eV, so levels may lie further from one edge or both than is given, and one just inside the true gap may be missed. The edges' error also passes into the formation energies of charged states, and of those with a shallow or localised carrier."]}, "run_times": {"this_property": ["Our DFT code, r²SCAN single point (4 atoms, 196 k-points): 5 s on 4 vCPUs (AMD EPYC).", "Our DFT code, HSE06 single point with band energies, 2 runs (4 atoms, 196 k-points): 13 s (bands at 1 k-point) and 21 s (bands at 2 k-points) on 16 vCPUs (AMD EPYC).", "Our DFT code, r²SCAN single point with band energies (4 atoms, 432 k-points, bands at 4 k-points): 6 s on 4 vCPUs (AMD EPYC).", "Our DFT code, r²SCAN DFPT Γ-point phonons, permittivity and Born charges with their ground state (4 atoms, 196 k-points, further k-points of its own for the field's response): 20 s on 4 vCPUs (AMD EPYC).", "pydefect, finite-size charge corrections, 23 runs: 2 to 4 s each on 4 vCPUs (AMD EPYC), summing to 68 s.", "Its runs, timed or not, include those on the perfect crystal, and any on an element, but not those behind its hull of competing phases."]}}